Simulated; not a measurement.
{"step": "cyclo[CH2CH2CH2CH2CH2CH2CHCH]* → cyclo[CH2CH2CH2CHCH2CH2CHCH]* + H*", "face": "IrAl(110)", "about": "Part of a network of reactions for the thermal atomic layer deposition of IrAl on itself. The slab was cut from the crystal at rev-vdW-DF2's lattice (a = 3.006 Å), and is 6.5 Å thick, with its lowest 50% of atoms held and Al and Ir outermost. In rev-vdW-DF2 it had the lowest surface energy, by only 1 to 3%, of 8 endings of 5 low-index faces that aren't polar, each in its smallest cell, at chemical potentials midway between those of the film's equilibria with its two neighbouring solids. In rev-vdW-DF2's tests of this slab with Cl, CO and an adatom, a finer k-mesh than the energies' moved an energy of adsorption by up to 0.04 eV (2.2%), a wider cell (where the site was the same) by 0.02 eV (1.0%), and more held layers by 0.08 eV (4.1%), where the percentages are of those energies' mean size.", "method": "Plane-wave PAW DFT in our DFT code. rev-vdW-DF2 made the structures and vibrations, from starts that learned potentials proposed, and r²SCAN+rVV10, optB88-vdW and RPBE are single points on those structures. optB88-vdW is close kin to rev-vdW-DF2, so their agreement shows little, and RPBE has no dispersion, so it binds large fragments too weakly. A star marks what is adsorbed. Each fragment is alone in its cell on a clean face, where a film that grows is crowded and rough. Energies are electronic, with no zero-point energy unless they say so. The slab is Al32Ir32, with its lowest 32 atoms held, in a cell of 1.02 nm² by 25 Å, with a dipole correction. Its k-mesh is 2×2 shifted for structures and 3×3 for energies, which are extrapolated from a Gaussian smearing of 0.2 eV. Each energy had a search for lower electronic states. rev-vdW-DF2's also tested for a magnet, and the other methods have spin only where it found one. Wavenumbers are with the slab held still, so by the reduced mass the stretch of a bond to one of its atoms is too low, by up to about half where that atom is much the lighter. Reactants and products are each at their lowest found, and apart, from runs that aren't among those timed here. Free molecules and solids were relaxed in rev-vdW-DF2 too, in cells and meshes of their own, and each method has one cutoff for them and the slab. Atoms count as bonded within 1.22 times the sum of their covalent radii plus 0.1 Å, and hollows of different stacking aren't told apart.", "search": "The learned potential PET-MAD began 18 scans and 40 guesses with the bonds half made, and refined the lowest, which it also tried at 24 other places. Another learned potential climbed from 32 copies of the lowest tops. DFT tried 1 of the lowest paths, and a lower one may exist. Moves between sites and conformers are taken to be faster than the step. One calculator jumped between all these structures, which is the likely cause of any warning on its trajectory's energy.", "known_errors": ["Against 15 barriers of small molecules on Ru, Rh, Ir and NiAl, derived from measurements (three are those of functionals that match molecular beams, one of them RPBE), the mean absolute error was 0.41 eV (46% of the mean size) in rev-vdW-DF2, 0.50 (55%) in r²SCAN+rVV10, 0.35 (39%) in optB88-vdW and 0.16 (18%) in RPBE. On average rev-vdW-DF2 put the 7 from the gas 0.56 eV (77%) too low, the 5 splittings on the surface 0.29 eV (31%) too low and the 3 recombinations 0.28 eV (22%) too high. In rev-vdW-DF2, 29 differences between them of over 0.2 eV (0.87 on average) were 58% off, and 86% had the right sign. So rev-vdW-DF2 missed our pass mark (0.2 eV and 25%, with differences under 50% off and 85% right in sign). RPBE met it. Trends between faces are barely tested. No measured case had a halogen, a precursor or a large ligand, or was on Mo or a silicide.", "A random 162 steps were searched again on PET-MAD alone, about three times as hard and from another seed. In rev-vdW-DF2 its top was over 0.1 eV lower (about 14% of a typical barrier) in 24, and that much higher in 11. Only 10 of the lower ones were converged saddles that lead to the products, and those were at most 0.5 eV lower.", "As a test of the program alone, VASP made r²SCAN+rVV10 single points on the same structures for 1099 steps of smaller fragments without spin. Its barriers differed from our DFT code's by a mean 0.004 eV (0.6% of their mean size), and by at most 0.03."], "outcome": "The top is a saddle that was converged on DFT's forces, with a negative curvature along its mode. DFT relaxations from its two sides gave the structures before and after it. Those could stop at 0.05 eV/Å, so either may be a shelf and no true minimum.", "top_above_the_reactants_eV": {"rev-vdW-DF2": 1.23, "r²SCAN+rVV10": 1.18, "optB88-vdW": 1.35, "RPBE": 1.69, "range": "0.51 eV, 37% of their mean size (0.17 eV without RPBE)"}, "top_above_the_free_molecule_eV": {"rev-vdW-DF2": -0.37, "r²SCAN+rVV10": -0.67, "optB88-vdW": -0.21, "RPBE": 1.31, "range": "1.98 eV, 309% of their mean size (0.46 eV without RPBE)", "signs": "differ, but only by RPBE's"}, "reaction_energy_eV": {"rev-vdW-DF2": 0.41, "r²SCAN+rVV10": 0.36, "optB88-vdW": 0.51, "RPBE": 0.93, "range": "0.57 eV, 103% of their mean size (0.15 eV without RPBE)", "signs": "agree"}, "rates": {"about": "By transition-state theory, at kT/h over the highest in free energy of the top and the two sides, with no tunnelling, diffusion or count of equivalent paths. Where two fragments meet, a constant is per site, and is to be multiplied by both coverages. The adsorbate's atoms vibrate harmonically on a rigid slab, with imaginary modes and those under 50 cm⁻¹ raised to that, which understates the entropy of what is loosely bound.", "°C": [200, 300, 400], "forward": {"rev-vdW-DF2_zero_point_change_to_the_top_eV": -0.15, "rev-vdW-DF2_prefactor_over_the_top_at_300_°C_per_s": "1.6e+12", "log10_rate_constant_per_s": {"rev-vdW-DF2": [0.7, 2.7, 4.2], "r²SCAN+rVV10": [1.2, 3.2, 4.6], "optB88-vdW": [-0.6, 1.7, 3.3], "RPBE": [-4.2, -1.3, 0.8], "range": [5.4, 4.5, 3.8], "range_without_RPBE": [1.8, 1.5, 1.3]}}, "backward": {"rev-vdW-DF2_zero_point_change_to_the_top_eV": 0.02, "rev-vdW-DF2_prefactor_over_the_top_at_300_°C_per_s": "4.1e+12", "log10_rate_constant_per_s": {"rev-vdW-DF2": [3.6, 5.2, 6.3], "r²SCAN+rVV10": [3.7, 5.3, 6.4], "optB88-vdW": [3.4, 5.1, 6.2], "RPBE": [4.3, 5.7, 6.8], "range": [0.9, 0.6, 0.6], "range_without_RPBE": [0.3, 0.2, 0.2]}}, "from_the_gas": {"about": "Of an ideal gas that is trapped at every collision, and then either leaves or takes this step, on 15 sites a nm².", "collisions_per_site_and_s_at_10_Pa": [7700.0, 7000.0, 6400.0], "log10_chance_per_collision": {"rev-vdW-DF2": [-1.2, -1.9, -2.4], "r²SCAN+rVV10": [0.0, -0.1, -0.4], "optB88-vdW": [-2.9, -3.3, -3.6], "RPBE": [-19.1, -16.7, -15.0], "range": [19.1, 16.6, 14.6], "range_without_RPBE": [2.9, 3.2, 3.2]}}}, "in_rev-vdW-DF2": {"apart": {"cyclo[CH2CH2CH2CH2CH2CH2CHCH]*": "C to 1 Ir (×2)", "cyclo[CH2CH2CH2CHCH2CH2CHCH]*": "C to 1 Ir (×3)", "H*": "H to 1 Ir"}, "along_the_path": {"before": {"eV_against_the_top_on_the_structures_mesh": -0.86, "parting_C14–H15_Å": 1.11, "bonded": "C to 1 Ir (×2)"}, "top": {"eV_against_the_top_on_the_structures_mesh": 0.0, "parting_C14–H15_Å": 1.64, "bonded": "C to 1 Ir (×3); H to 1 Ir"}, "after": {"eV_against_the_top_on_the_structures_mesh": -0.29, "parting_C14–H15_Å": 2.35, "bonded": "C to 1 Ir (×3); H to 1 Ir"}}, "at_the_top": {"bonds_to_the_slab_Å": {"C1–Ir(s)": [2.23], "C3–Ir(s)": [2.26], "C14–Ir(s)": [2.4], "H15–Ir(s)": [1.61]}, "own_bonds_Å": {"C1–C3": 1.44, "C3–C5": 1.53, "C5–C8": 1.53, "C8–C11": 1.53, "C11–C14": 1.54, "C14–C17": 1.52, "C1–C20": 1.52, "C17–C20": 1.55}, "bader_charge_e": -0.28, "bader_charges_e": {"C1": -0.11, "C3": -0.13, "C5": 0.03, "C8": 0.05, "C11": 0.04, "C14": -0.09, "C17": 0.02, "C20": 0.03}, "work_function_eV": {"clean": 5.22, "with_it": 4.01}, "d_band_centre_of_the_bonded_atoms_when_clean_eV": -1.69, "largest_move_of_a_slab_atom_Å": 0.23, "wavenumbers_cm-1": "721i 72 75 87 157 187 196 226 277 299 316 365 398 413 478 518 625 667 705 767 780 805 836 884 921 949 976 985 1033 1043 1071 1116 1130 1152 1191 1215 1246 1253 1261 1281 1311 1322 1328 1345 1350 1356 1395 1416 1424 1431 1435 1449 2151 2819 2844 2864 2890 2895 2918 2923 2926 2930 2942 2955 2982 2986", "structure_Å": "C1 0.00 0.00 2.11; H2 -0.92 -0.59 2.22; C3 1.16 -0.86 2.10; H4 0.85 -1.91 2.19; C5 2.49 -0.66 2.84; H6 2.67 -1.62 3.35; H7 3.36 -0.60 2.15; C8 2.62 0.45 3.88; H9 3.41 0.14 4.59; H10 1.70 0.53 4.48; C11 3.04 1.84 3.37; H12 3.06 2.52 4.24; H13 4.07 1.79 2.99; C14 2.13 2.52 2.33; H15 2.86 1.46 1.31; H16 2.50 3.55 2.24; C17 0.67 2.56 2.77; H18 0.14 3.30 2.13; H19 0.67 3.03 3.77; C20 -0.21 1.30 2.88; H21 -1.25 1.62 2.65; H22 -0.25 0.99 3.94; Ir(s) 0.62 -0.27 -0.01; Ir(s) 2.35 2.19 -0.04"}}, "notes": ["No barrier was sought between the gas and its adsorbed state."], "run_times": ["a search for a fragment's poses with the learned potential PET-MAD (86 atoms): 440 s on 16 vCPUs (AMD EPYC).", "a search for a step's saddles with the learned potential PET-MAD (86 atoms): 1,439 s on 16 vCPUs (AMD EPYC).", "rev-vdW-DF2 search for a saddle and its ends in our DFT code, with the learned potential PET-MAD choosing the steps (86 atoms): 345 s on 16 vCPUs (Intel Xeon).", "rev-vdW-DF2 relaxation of a slab in our DFT code (64 atoms): 18 s on 16 vCPUs (AMD EPYC).", "rev-vdW-DF2 single point on a slab in our DFT code, with a search for lower electronic states, 3 runs (64 to 86 atoms): 13 to 171 s each on 16 vCPUs (AMD EPYC).", "r²SCAN+rVV10 single point on a slab in our DFT code, with a search for lower electronic states, 2 runs (64 to 86 atoms): 79 to 88 s each on 16 vCPUs (AMD EPYC).", "optB88-vdW single point on a slab in our DFT code, with a search for lower electronic states, 2 runs (64 to 86 atoms): 30 to 39 s each on 16 vCPUs (AMD EPYC).", "RPBE single point on a slab in our DFT code, with a search for lower electronic states, 2 runs (64 to 86 atoms): 19 to 105 s each on 16 vCPUs (AMD EPYC, Intel Xeon).", "searches for saddles and their ends with a learned potential, and not DFT (86 atoms): 21 s on one shared H100.", "rev-vdW-DF2 force constants of an adsorbate by finite differences in our DFT code, 4 runs (86 atoms): 296 to 397 s each on 16 vCPUs (AMD EPYC)."]}